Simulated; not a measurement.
{"formula": "RbH2PO4", "space_group": "I-42d", "property": "the elastic constants, and the bulk, shear and Young's moduli", "method": {"name": "small strains, starting from the crystal as relaxed in BLYP", "program": "our DFT code", "run_in": "BLYP", "as_run": ["Our DFT code strained the relaxed crystal, in BLYP."], "in_general": "The cell is strained slightly along each independent direction, its atoms are relaxed, and the elastic constants are read from the stresses, in the ground state's own method and magnetic order. The moduli are Hill's means for a dense polycrystal at 0 K. They say how a perfect crystal gives at first, and nothing of when it yields or breaks. Our DFT code, VASP or ABINIT gives the forces and stresses, and our own scripts fit the constants to them. Outside our DFT code they also relax the atoms, and they correct VASP's stress for its cutoff.", "caveats": ["In the real crystal, the H of each of the shortest hydrogen bonds lies in one of two places at random. Here it lies midway between them."]}, "notes": ["Our DFT code strained the relaxed crystal, in BLYP."], "caution": "Some of these results are doubtful; see the notes after them.", "structure": {"cell": {"a": 7.796, "c": 7.486}, "sites": [["Rb", "4a", 0, 0, 0], ["H", "8d", 0.3712, 0.25, 0.125], ["P", "4b", 0, 0, 0.5], ["O", "16e", 0.0945, 0.6343, 0.8699]], "relaxed_in": "BLYP", "starting_structure": "a calculated one from the Materials Project"}, "values": {"bulk_modulus_in_GPa": null, "shear_modulus_in_GPa": null, "Young's_modulus_in_GPa": null}, "notes_on_the_results": {"notes": ["Stiffness: a strain of about 1% moves atoms by up to 0.29 Å, and that cell ends about 16 meV per atom below the relaxed crystal. So the crystal is unstable, or only a small barrier keeps it from a lower structure, and there are no reliable elastic constants. Atoms of the site H move furthest, one of them roughly along b, under the strain ε₃ = +1%, ε₆ = −1.5% (x along a and y in the plane of a and b).", "A linear fit to the stresses all the same gives, in GPa, C₁₁ = 57.2, C₁₂ = −11.7, C₁₃ = 14.5, C₃₃ = 43.5, C₄₄ = 7.4, C₆₆ = 10.0 (atoms relaxed under strains of about 1%, x along a and y in the plane of a and b). Hill's mean of those gives a bulk modulus of 21.1 GPa and a shear modulus of 12.4 GPa. These numbers may be far off, and don't count as results.", "That fit includes the lower structure's stress, so its numbers aren't this crystal's."]}, "run_times": {"this_calculation": ["Our DFT code, BLYP relaxation in a fixed cell for the elastic constants, 4 runs (16 atoms, 5×5×5 k-mesh): from 48 s (21 steps) to 95 s (17 steps) on 16 vCPUs (AMD EPYC), summing to 4.2 min."]}}